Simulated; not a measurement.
{"material": "amorphous SiO₂/largely crystalline HfO₂ with an oxide layer of 50% Tm and 50% Y", "family": "dipole layers between amorphous silica and largely crystalline hafnia", "design": {"dopant": "Y", "codopant": "Tm", "share": 50}, "added_cations_1e14_per_cm2": {"Tm": 3.63, "Y": 3.63}, "method": "Learned potentials made this structure. NEP89 quenched the two films, and PET-MAD relaxed them, and then, with every mass set to 25 u, melted the middle of the stack at 5000 K, held it at 3200 K for 4.5 ps, cooled it to 1400 K in 9 ps and then to 100 K, and relaxed it. r²SCAN in our DFT code at 500 eV (PAW, Γ point, dipole correction) then relaxed it for up to 12 steps, towards 0.12 eV/Å. Atoms tagged 0 stayed where the potentials put them, and those tagged 2 moved as one body. The undoped stacks' and crystalline oxides' values were calculated beforehand in our DFT code, with the same PAW files. A threshold shift is the vacuum step of a blank, which is the same stack with a layer of HfO₂, less this stack's. The learned potential is poor for open 4f shells, so it melted Lu in place of Tm, and only the DFT relaxation tells the two apart. There Tm is trivalent, with its 4f electrons held in the core, so their levels are left out of the gap.", "check_against_measurements": "This method missed its check: for six elements, differences between mean shifts were 0.32 V off, where 0.25 was allowed and predicting no change gives 0.44. That supports a large change's direction, and not its size. The other quantities are unchecked. No measured shift was compared for Tm. Measured with Y alone, in other stacks: −0.14 V for 0.1 nm of its oxide, and −0.22 V for 0.7 nm (Zheng et al., IEEE Transactions on Electron Devices, 2022).", "limits": "There is no silicon channel, gate metal or fixed charge, and the layer was put at the interface by hand. The potentials have no explicit long-range electrostatics. PET-MAD's energies favour large dipoles more than r²SCAN's do, so it probably exaggerates differences between layers. The slab's free faces can set its gap. The melt's height is fixed by an assumed volume for each oxide, which the added thickness mostly repeats.", "note": "This is one small glass. Its step scatters from glass to glass by 0.6 to 1.2 V, depending on the layer, so only the mean of many is a prediction. A state's shares are as our DFT code divides it among the atoms, and another division would give other shares.", "caution": "Some of these results are doubtful; see the notes after them.", "zero_of_the_shifts": "The blank only adds HfO₂ to HfO₂, which should shift nothing, yet its vacuum step lies 0.26 ± 0.05 V from that of the stack with no layer, for an unknown cause. So the zero of these shifts is unsure by about that much, and those from the blank were mostly more negative than the measured ones.", "threshold_shift_of_all_cells_V": {"mean": -0.305, "standard_error": 0.077, "cells": 127, "mean_from_the_stack_with_no_layer": -0.043}, "r2SCAN": {"vacuum_step_hafnia_less_silica_eV": -1.3, "slab_gap_eV": 4.401, "highest_filled_state_shares": {"Si": 0.03, "O": 0.95, "Hf": 0.0, "Y": 0.0, "Tm": 0.02}, "lowest_empty_state_shares": {"Si": 0.0, "O": 0.4, "Hf": 0.59, "Y": 0.01, "Tm": 0.0}, "threshold_shift_V": -0.316, "largest_force_left_eV_per_angstrom": 0.068, "dopants": {"Tm": {"effective_coordination_number": 4.96, "oxygen_bond_angstrom": 2.208, "share_of_its_oxygens_on_Si": 0.79, "share_of_its_oxygens_on_Hf": 0.26}, "Y": {"effective_coordination_number": 5.44, "oxygen_bond_angstrom": 2.27, "share_of_its_oxygens_on_Si": 0.55, "share_of_its_oxygens_on_Hf": 0.45}}, "Si_O_Si_bridges": 39, "oxygens_on_one_Si": 18, "O_O_bonds": 0}, "structure_from_the_learned_potentials": {"cell_angstrom": [10.5, 10.5, 29.0], "elements": "Si O Si O O O O O O Si O O O O Si Si O Si O Si O O O O Si O Si Si O O Si O O Si Si Si O O O Si O Si O O O Si Si Si Si O O O O O O O O O O O Si Si O O Si O O Si O O O O Hf O O O O O O O O O O O Hf Hf Hf O Hf O O O O O Hf Hf O O Hf O Hf O O O Hf O O O O Hf Hf O O Hf O O O O Hf Hf O O Hf Hf O O Hf O O Hf O O O Hf Hf O O O Hf O Hf O Hf O Y O Y Tm O O O Tm Y O O O O O Tm Y O O O Tm", "tags": "11101010110010101110000110000110000010011010110111100110111000100001110011112122211211121222111221212222121122212221211121121112211112211221222211111111111111111111", "positions_angstrom": [[6.517, 9.264, 10.912], [0.162, 1.055, 10.491], [2.47, 1.651, 16.228], [9.895, 1.526, 6.193], [5.995, 5.996, 12.258], [2.95, 8.216, 5.471], [5.821, 1.55, 14.797], [3.954, 6.67, 8.896], [2.113, 2.574, 10.436], [8.451, 3.897, 11.613], [7.539, 0.433, 5.425], [5.524, 9.154, 5.396], [3.085, 0.351, 15.503], [8.316, 4.594, 7.837], [10.413, 1.741, 11.973], [4.426, 3.384, 8.719], [1.561, 6.783, 14.566], [7.202, 4.594, 8.996], [3.859, 1.573, 12.338], [0.412, 2.685, 6.736], [1.203, 8.597, 7.382], [1.874, 0.763, 8.361], [1.94, 2.366, 6.32], [7.066, 6.056, 9.701], [7.186, 6.433, 11.267], [10.326, 4.081, 6.171], [7.068, 9.426, 5.866], [8.041, 10.284, 8.466], [0.317, 2.795, 8.365], [5.272, 8.659, 10.086], [1.572, 7.996, 13.41], [9.375, 7.399, 7.417], [2.1, 6.208, 6.965], [9.219, 7.242, 5.799], [4.06, 9.236, 6.126], [2.875, 1.327, 7.171], [0.59, 9.189, 13.675], [3.12, 4.274, 8.391], [8.546, 5.795, 5.474], [6.885, 8.764, 15.224], [7.973, 4.155, 16.066], [1.636, 7.568, 6.193], [7.479, 10.203, 9.981], [5.764, 4.244, 8.366], [7.692, 3.607, 10.209], [3.37, 2.851, 11.483], [8.265, 1.59, 6.302], [4.048, 8.257, 9.133], [1.43, 7.554, 10.35], [4.536, 3.146, 10.327], [7.642, 3.393, 12.919], [0.289, 7.352, 5.266], [3.415, 0.221, 6.127], [7.453, 8.018, 11.385], [2.659, 8.568, 9.946], [9.588, 9.929, 8.13], [8.498, 5.558, 11.855], [3.013, 4.071, 12.502], [9.167, 0.887, 12.603], [7.849, 1.303, 7.88], [10.303, 8.498, 8.18], [2.657, 5.803, 8.44], [1.576, 6.11, 9.604], [7.112, 9.356, 7.498], [8.732, 4.411, 6.293], [4.313, 8.902, 7.677], [8.168, 8.371, 5.265], [1.122, 1.805, 9.416], [0.918, 1.689, 13.22], [0.048, 8.153, 9.745], [4.19, 2.051, 7.816], [7.878, 3.098, 5.8], [4.406, 10.399, 18.402], [3.983, 0.759, 20.04], [5.984, 6.006, 17.921], [0.795, 0.559, 20.0], [0.743, 4.178, 23.734], [6.231, 0.56, 17.605], [4.244, 4.178, 23.734], [0.744, 9.427, 23.735], [9.496, 1.769, 21.725], [2.832, 1.259, 17.807], [1.394, 7.312, 11.94], [7.744, 9.426, 23.734], [7.642, 9.65, 18.434], [0.114, 6.62, 16.314], [2.342, 6.878, 19.549], [4.245, 9.427, 23.734], [0.718, 9.419, 18.232], [5.995, 9.744, 21.915], [5.993, 1.771, 21.725], [9.495, 9.744, 21.914], [5.62, 8.914, 18.995], [0.815, 8.216, 19.792], [9.496, 1.543, 19.587], [2.493, 8.276, 23.305], [4.241, 6.987, 23.672], [9.847, 7.886, 17.862], [9.495, 3.027, 23.307], [3.194, 3.79, 19.096], [4.245, 5.612, 22.204], [7.746, 4.177, 23.735], [7.747, 6.985, 23.675], [4.246, 1.737, 23.682], [9.571, 6.787, 19.535], [2.494, 4.496, 21.916], [0.794, 5.699, 20.063], [9.331, 6.688, 14.982], [9.495, 4.491, 21.912], [5.995, 3.026, 23.308], [9.495, 8.276, 23.306], [7.939, 8.106, 19.679], [0.744, 6.985, 23.679], [4.246, 0.365, 22.209], [2.489, 7.022, 21.721], [1.067, 8.687, 16.38], [0.745, 1.736, 23.68], [7.37, 8.648, 16.75], [6.094, 7.072, 19.63], [10.022, 3.138, 16.794], [2.496, 1.774, 21.726], [0.842, 1.639, 16.088], [7.496, 4.639, 18.012], [2.494, 3.028, 23.309], [8.426, 2.785, 18.3], [5.894, 3.41, 17.454], [2.333, 2.179, 19.601], [5.996, 4.494, 21.916], [5.995, 7.02, 21.723], [6.885, 2.033, 16.364], [7.733, 5.604, 19.948], [7.85, 0.47, 20.054], [9.451, 5.42, 17.867], [7.746, 0.362, 22.207], [0.744, 5.614, 22.205], [3.071, 3.134, 15.897], [4.232, 6.281, 20.009], [7.744, 1.735, 23.677], [0.746, 0.364, 22.208], [7.743, 9.927, 14.49], [7.747, 5.611, 22.205], [9.498, 7.019, 21.723], [5.994, 8.277, 23.305], [2.496, 9.748, 21.917], [4.088, 4.683, 17.384], [6.829, 7.262, 14.52], [7.146, 1.166, 13.11], [2.338, 4.595, 14.402], [2.401, 6.39, 17.558], [4.003, 5.884, 15.177], [0.544, 4.559, 15.814], [4.899, 7.081, 13.681], [3.092, 8.042, 16.107], [5.201, 8.965, 15.119], [9.511, 0.072, 18.103], [9.938, 3.291, 11.637], [5.934, 10.046, 12.198], [0.501, 2.733, 18.62], [10.184, 0.36, 14.494], [7.894, 5.399, 14.219], [8.811, 1.774, 15.721], [2.938, 8.973, 18.262], [3.171, 8.495, 13.566], [4.178, 0.106, 13.734]]}, "structure_after_r2SCAN": {"cell_angstrom": [10.5, 10.5, 29.0], "elements": "Si O Si O O O O O O Si O O O O Si Si O Si O Si O O O O Si O Si Si O O Si O O Si Si Si O O O Si O Si O O O Si Si Si Si O O O O O O O O O O O Si Si O O Si O O Si O O O O Hf O O O O O O O O O O O Hf Hf Hf O Hf O O O O O Hf Hf O O Hf O Hf O O O Hf O O O O Hf Hf O O Hf O O O O Hf Hf O O Hf Hf O O Hf O O Hf O O O Hf Hf O O O Hf O Hf O Hf O Y O Y Tm O O O Tm Y O O O O O Tm Y O O O Tm", "tags": "11101010110010101110000110000110000010011010110111100110111000100001110011112122211211121222111221212222121122212221211121121112211112211221222211111111111111111111", "positions_angstrom": [[6.504, 9.243, 10.888], [0.161, 1.03, 10.456], [2.31, 1.656, 16.045], [9.895, 1.526, 6.193], [5.998, 5.95, 12.156], [2.95, 8.216, 5.471], [5.694, 1.532, 14.638], [3.954, 6.67, 8.896], [2.103, 2.601, 10.387], [8.468, 3.888, 11.56], [7.539, 0.433, 5.425], [5.524, 9.154, 5.396], [2.951, 0.342, 15.365], [8.316, 4.594, 7.837], [10.38, 1.691, 11.937], [4.426, 3.384, 8.719], [1.413, 6.81, 14.461], [7.2, 4.595, 8.976], [3.822, 1.598, 12.251], [0.412, 2.685, 6.736], [1.203, 8.597, 7.382], [1.874, 0.763, 8.361], [1.94, 2.366, 6.32], [7.087, 6.077, 9.633], [7.201, 6.426, 11.198], [10.326, 4.081, 6.171], [7.068, 9.426, 5.866], [8.041, 10.284, 8.466], [0.317, 2.795, 8.365], [5.265, 8.62, 10.072], [1.43, 7.986, 13.276], [9.375, 7.399, 7.417], [2.1, 6.208, 6.965], [9.219, 7.242, 5.799], [4.06, 9.236, 6.126], [2.875, 1.327, 7.171], [0.379, 9.13, 13.395], [3.12, 4.274, 8.391], [8.546, 5.795, 5.474], [6.745, 8.753, 15.065], [7.812, 4.129, 15.878], [1.636, 7.568, 6.193], [7.458, 10.204, 9.973], [5.764, 4.244, 8.366], [7.699, 3.596, 10.167], [3.354, 2.881, 11.418], [8.265, 1.59, 6.302], [4.033, 8.253, 9.123], [1.401, 7.521, 10.304], [4.557, 3.156, 10.316], [7.616, 3.39, 12.838], [0.289, 7.352, 5.266], [3.415, 0.221, 6.127], [7.449, 8.01, 11.362], [2.642, 8.543, 9.946], [9.588, 9.929, 8.13], [8.512, 5.55, 11.784], [3.003, 4.125, 12.395], [9.102, 0.867, 12.521], [7.849, 1.303, 7.88], [10.303, 8.498, 8.18], [2.657, 5.803, 8.44], [1.533, 6.091, 9.551], [7.112, 9.356, 7.498], [8.732, 4.411, 6.293], [4.313, 8.902, 7.677], [8.168, 8.371, 5.265], [1.116, 1.801, 9.4], [0.876, 1.593, 13.183], [0.024, 8.152, 9.744], [4.19, 2.051, 7.816], [7.878, 3.098, 5.8], [4.241, 10.404, 18.175], [3.833, 0.746, 19.813], [5.84, 6.017, 17.67], [0.625, 0.535, 19.746], [0.572, 4.157, 23.481], [6.069, 0.548, 17.402], [4.073, 4.157, 23.481], [0.573, 9.406, 23.482], [9.325, 1.748, 21.472], [2.668, 1.27, 17.621], [1.378, 7.182, 11.87], [7.573, 9.405, 23.481], [7.466, 9.64, 18.234], [-0.026, 6.622, 16.13], [2.167, 6.899, 19.305], [4.074, 9.406, 23.481], [0.551, 9.445, 18.033], [5.824, 9.723, 21.662], [5.822, 1.75, 21.472], [9.324, 9.722, 21.661], [5.432, 8.906, 18.777], [0.634, 8.218, 19.586], [9.323, 1.532, 19.345], [2.322, 8.255, 23.052], [4.07, 6.966, 23.419], [9.715, 7.889, 17.646], [9.324, 3.006, 23.054], [3.032, 3.79, 18.864], [4.074, 5.591, 21.951], [7.575, 4.156, 23.482], [7.576, 6.964, 23.422], [4.075, 1.716, 23.428], [9.409, 6.775, 19.296], [2.323, 4.475, 21.663], [0.631, 5.696, 19.816], [9.181, 6.704, 14.811], [9.324, 4.47, 21.659], [5.824, 3.005, 23.055], [9.324, 8.255, 23.053], [7.769, 8.087, 19.449], [0.573, 6.964, 23.426], [4.075, 0.344, 21.956], [2.318, 7.001, 21.468], [0.883, 8.81, 16.136], [0.574, 1.715, 23.427], [7.222, 8.59, 16.584], [5.923, 7.07, 19.384], [9.854, 3.149, 16.579], [2.325, 1.753, 21.474], [0.686, 1.63, 15.947], [7.326, 4.628, 17.815], [2.323, 3.007, 23.056], [8.247, 2.765, 18.077], [5.721, 3.417, 17.256], [2.162, 2.195, 19.376], [5.825, 4.473, 21.664], [5.824, 6.999, 21.47], [6.746, 2.037, 16.199], [7.558, 5.588, 19.72], [7.681, 0.468, 19.828], [9.286, 5.408, 17.648], [7.575, 0.341, 21.954], [0.573, 5.592, 21.952], [2.911, 3.136, 15.712], [4.059, 6.264, 19.731], [7.574, 1.714, 23.424], [0.575, 0.343, 21.955], [7.654, 9.906, 14.375], [7.576, 5.59, 21.952], [9.327, 6.998, 21.47], [5.823, 8.256, 23.052], [2.325, 9.727, 21.664], [3.946, 4.722, 17.182], [6.676, 7.278, 14.334], [7.087, 1.183, 13.003], [2.195, 4.624, 14.244], [2.173, 6.404, 17.314], [3.867, 5.907, 15.002], [0.366, 4.552, 15.586], [4.766, 7.073, 13.476], [2.923, 8.087, 15.905], [5.069, 8.967, 14.972], [9.324, 0.067, 17.868], [9.946, 3.264, 11.615], [5.868, 10.028, 12.143], [0.325, 2.745, 18.429], [10.056, 0.246, 14.437], [7.74, 5.406, 14.083], [8.654, 1.774, 15.51], [2.76, 8.962, 18.059], [3.009, 8.516, 13.472], [4.09, 0.101, 13.614]]}, "notes_on_the_results": {"known_limit": "Where our DFT code holds a lanthanide's 4f shell in the core, it uses pslibrary's PAW files with an added f projector. That projector was set by agreement with VASP, so a repeat in VASP isn't wholly independent. "}, "run_times": ["melt and quench of 2 cells with the learned potential PET-MAD, 64 runs (164 atoms): 2,358 to 5,002 s each on 4 vCPUs (AMD EPYC, Intel Xeon).", "r²SCAN relaxation in our DFT code, 128 runs (164 atoms): 153 to 1,364 s each on 16 vCPUs (AMD EPYC, Intel Xeon).", "HSE06 single point in our DFT code, 4 runs (164 atoms): 832 to 1,126 s each on 16 vCPUs (AMD EPYC, Intel Xeon)."]}